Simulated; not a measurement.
{"formula": "Ca4ZnGa3", "space_group": "Pmm2", "property": "optical response and colour of a metal", "method": {"name": "r²SCAN", "program": "dft", "known_error": "In our tests on 21 metals, its reflectance near 633 nm missed the measured one by 4 percentage points in the median, but by 19 to 28 in copper, TiN and AuAl₂, and in an earlier test by 38 in VN."}, "notes": ["The spectrum is that of independent particles, without local fields or spin–orbit coupling. The free electrons' damping isn't calculated, but taken as 0.1 eV. The transitions between bands are smeared by 0.1 eV, and their lifetimes, which would smooth peaks and dips, are left out.", "A reflectance is a flat surface's at normal incidence, and the colour is that of its mirror reflection in daylight. They and ε are means over polarisations. The film is free-standing and has that mean ε, and the sunlight is AM1.5G. The sphere is far smaller than the wavelength, and a value for a range is a mean over photon energy. The dip is the lowest clear local minimum from 390 to 750 nm, and its place is only rough.", "The lowest plasmon is taken as the first energy at which ε₁ rises through zero with an ε₂ under 2, or under 5 if that zero is sharp. The strongest peak of energy loss can lie far higher. Over 8 eV ε₁ often grazes zero, so the plasmon can be many eV wide, and another zero could have counted. Its energy hasn't been tested against measurement."], "values": {"unscreened_plasma_energy_of_free_electrons_eV": 3.67, "least_unscreened_plasma_energy_over_polarisations_eV": 1.66, "polarisation_of_plasmon_and_onset": "along a", "lowest_plasmon_eV": 11.83, "interband_onset_eV": null, "reflectance_percent": {"450 nm": 55, "550 nm": 54, "633 nm": 64, "650 nm": 64}, "permittivity_at_633_nm": {"ε1": -8.0, "ε2": 14}, "dip_in_reflectance": {"wavelength_nm": 490, "reflectance_percent": 48}, "interband_ε2": {"0.5 eV": 36, "0.75 eV": 21, "1 eV": 26, "1.25 eV": 29, "1.5 eV": 20, "2 eV": 13, "3 eV": 7.6, "5 eV": 5.4}, "plasmonic_quality_−ε1/ε2_at_633_nm": 0.56, "colour_CIELAB": {"L*": 79, "a*": 9, "b*": 2, "C*": 9}, "sunlight_absorbed_by_an_opaque_piece_percent": 39, "daylight_through_a_10_nm_film_percent": 38, "width_of_hyperbolic_range_eV": 0.04, "absorption_of_a_small_sphere_in_water_um2_per_um3": {"400 to 700 nm": 29, "700 to 1350 nm": 5.0}, "mean_interband_ε2_from_800_to_2500_nm": 25}, "structure": {"cell": {"a": 4.058, "b": 4.434, "c": 11.458}, "sites": [["Ca", "1a", 0, 0, 0], ["Ca", "1b", 0, 0.5, 0.2904], ["Ca", "1c", 0.5, 0, 0.4987], ["Ca", "1d", 0.5, 0.5, 0.7903], ["Zn", "1a", 0, 0, 0.7021], ["Ga", "1b", 0, 0.5, 0.5823], ["Ga", "1c", 0.5, 0, 0.213], ["Ga", "1d", 0.5, 0.5, 0.077]], "relaxed_in": "r²SCAN", "starting_structure": "a calculated one from the Alexandria database"}, "ground_state": {"method": "r²SCAN", "program": "dft", "energy_above_hull_meV_per_atom": 18, "magnetic_order": "none"}, "notes_on_the_results": {"notes": ["The free electrons' plasma energy is 3.67 eV (5.4 along a, 2.9 along b and 1.7 along c). The plasmon is given for light polarised along a, where the crystal conducts best. That polarisation's ε₁ first rises through zero at 4.15 eV, but with an ε₂ of 2.8 that is too damped to count as a plasmon. With such a loss a zero counts only if its width is under a fifth of its energy, and this one's width is 1.39 eV. The lowest zero that is sharp, or has little loss, is the plasmon at 11.83 eV.", "Up to 8 eV, the mean ε₂ of the transitions between bands has local peaks of 29 at 1.2 eV and 5.6 at 4.8 eV. For light polarised along a, the ε₂ of the transitions between bands is already over 1 at 0.3 eV, the lowest energy that is looked at, so no onset is given. A clear window, in which it stays under 1 just above the plasmon, is looked for only where the plasmon lies under 5 eV.", "At 633 nm, depending on the polarisation, it reflects 69% along a, 63% along b and 62% along c, a contrast of 7 points.", "Between 0.5 and 5 eV, a small sphere of it in water absorbs with its most prominent peak at 3.79 eV, where its cross-section for each volume is 74 μm² per μm³ and ε is −1.0 + 3.4i for the polarisation that absorbs most. The sphere's plasmon needs ε₁ near −3.5 and a small ε₂.", "From 3.95 eV to 5.52 eV, ε₁ is negative for one polarisation and positive for another, and that is the widest of several such stretches. But to count as hyperbolic it has to be larger in size than ε₂ in both, and no such range is 0.05 eV wide. Within that stretch it comes nearest at 4.37 eV, where ε is 0.56 + 3.4i along a, −1.4 + 4.9i along b and 1.4 + 4.9i along c."]}, "run_times": {"this_property": ["r²SCAN single point with independent-particle optics (8 atoms, 288 k-points, 144-point k-mesh for the optics, 126 bands, k·p interpolation between the k-points): 92 s on 4 vCPUs (AMD EPYC)."]}}